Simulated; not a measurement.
{"formula": "KGeWO5", "space_group": "C2/c", "property": "Bader charges", "method": {"name": "r²SCAN+U (U = 3 eV on W), with Bader's analysis of the density", "program": "our DFT code", "known_error": "In our tests on over 100 crystals, our DFT code's and VASP's mean charges of an element differed by 0.01 e in the median, and by about 0.3 e at most, in perchlorates, where our DFT code's match a calculation with all the electrons."}, "notes": ["Sites are numbered by element in the order of the structure's list, and are given only where an element's atoms differ by 0.05 e or more.", "A Bader charge is not an oxidation state: in a salt it's usually smaller, and in an alloy it also counts how the atoms share the space.", "Our own script averages the atoms' charges, and gives any maximum of the density on a bond between two like atoms of a non-metal or metalloid to those atoms.", "The values leave out spin–orbit coupling.", "The remaining notes are on the crystal's structure and ground state.", "The gap in r²SCAN+U may be too narrow, but a U on Mo or W can also open a gap in a crystal that is really a metal.", "The magnetic orders were compared without spin–orbit coupling, which is strong on W, and can change which is lowest.", "r²SCAN+U can choose the wrong magnetic order, or give one to a crystal that really has none.", "A U can give moments to a compound with one d electron that really has none, as it does the metal SrVO₃, and VO₂, whose ions really pair."], "structure": {"cell": {"a": 6.985, "b": 9.245, "c": 7.452, "beta": 115.26}, "sites": [["K", "4e", 0, 0.33, 0.25], ["Ge", "4e", 0, 0.6914, 0.25], ["W", "4a", 0, 0, 0], ["O", "4e", 0, 0.0484, 0.25], ["O", "8f", 0.0879, 0.2008, 0.6054], ["O", "8f", 0.2037, 0.4266, 0.8985]], "relaxed_in": "r²SCAN+U (U = 3 eV on W)", "starting_structure": "a calculated one from the Alexandria database"}, "values": {"mean_charges_e": {"K": 0.86, "Ge": 2.48, "W": 2.96, "O": -1.26}, "charges_of_unlike_sites_e": {"O1": -1.19, "O2": -1.27, "O3": -1.29}, "mean_basin_volumes_Å3": {"K": 17.2, "Ge": 8.0, "W": 9.8, "O": 14.8}}, "ground_state": {"method": "r²SCAN+U", "program": "our DFT code", "energy_above_hull_meV_per_atom": 52, "magnetic_order": "antiferromagnetic"}, "run_times": {"this_property": ["Our DFT code, r²SCAN+U single point with Bader charges (32 atoms, 90 k-points, spin-polarised): 60 s on 16 vCPUs (Intel Xeon)."]}}